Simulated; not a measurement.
{"formula": "PrAgSn", "space_group": "P6_3mc", "property": "band gap", "method": {"name": "HSE06, without phonons or spin–orbit coupling", "program": "our DFT code", "known_error": "In our tests HSE06 closed several narrow gaps, of up to 0.3 eV, and an optical one of 0.75 eV. A zero can also be false where the real crystal has a lower symmetry."}, "notes": ["The remaining notes are on the crystal's structure and ground state.", "Pr is calculated as trivalent, with its 4f electrons held in the core, so their moment and levels are left out. Its PAW file is pslibrary's, regenerated with an added f projector that was set by agreement with VASP.", "The ground state's values with spin–orbit coupling are our DFT code's without it, plus the changes that VASP finds in r²SCAN, since our DFT code can't add it with our PAW files that hold 4f electrons in the core."], "caution": "The crystal's structure or ground state is in some doubt; see the notes after the results.", "structure": {"cell": {"a": 4.798, "c": 7.776}, "sites": [["Pr", "2a", 0, 0, 0], ["Ag", "2b", "1/3", "2/3", 0.199], ["Sn", "2b", "1/3", "2/3", 0.7795]], "relaxed_in": "r²SCAN", "starting_structure": "a calculated one from the Materials Project"}, "values": {"band_gap_eV": 0.0}, "ground_state": {"method": "r²SCAN", "program": "our DFT code", "energy_above_hull_meV_per_atom": 0, "band_gap_eV": 0.0, "band_gap_with_spin_orbit_eV": 0.0, "magnetic_order_without_4f_moments": "none"}, "notes_on_the_results": {"notes": ["The remaining notes are on the crystal's structure and ground state.", "Learned potentials relaxed some other structures of this formula and put them higher, and DFT didn't calculate them, so one may still be lower."]}, "run_times": {"this_property": ["Our DFT code, HSE06 single point with band energies (6 atoms, 144 k-points, bands at 1 k-point): 40 s on 16 vCPUs (AMD EPYC)."]}}